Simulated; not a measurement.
{"formula": "Ba2Zr7O16", "space_group": "R-3", "property": "infrared spectrum", "method": {"name": "r²SCAN, from the harmonic vibrations at Γ and the Born charges", "program": "dft", "known_error": "In our tests of r²SCAN on 200 measured infrared and Raman lines of 41 crystals, half of the frequencies were within 1.6% and nine in ten within 7%, soft ones worst, but no intensity was compared with a measurement."}, "notes": ["By symmetry, the optical modes are 12Ag + 12Eg, seen in Raman spectra alone; and 12Au + 12Eu, seen in infrared spectra alone.", "The lines are at their harmonic, transverse frequencies. Stability away from Γ wasn't calculated. Intensities are areas, averaged over directions and for a mole of the formula as it's written. A relative one has the largest as 100, and is null where symmetry forbids the line. Brackets give the direction of the field that is absorbed. Only the main shares of the kinetic energy are given. A line with no motion named may still stretch bonds.", "The remaining notes are on the crystal's structure and ground state.", "The gap in r²SCAN is typically 20 to 30% too narrow, by our tests."], "structure": {"cell": {"a": 6.479, "c": 27.197}, "sites": [["Ba", "6c", 0, 0, 0.3337], ["Zr", "3a", 0, 0, 0], ["Zr", "18f", 0.0021, 0.3689, 0.8837], ["O", "6c", 0, 0, 0.2342], ["O", "6c", 0, 0, 0.4315], ["O", "18f", 0.0054, 0.2693, 0.9551], ["O", "18f", 0.0132, 0.2889, 0.1374]], "relaxed_in": "r²SCAN", "starting_structure": "a calculated one from the Materials Project"}, "values": {"infrared_active_lines": 24, "strongest_line_cm-1": 294, "its_intensity_km_per_mol": 8293, "total_intensity_km_per_mol": 30475, "highest_polar_longitudinal_frequency_cm-1": 713, "lines": [{"frequency_cm-1": 96, "symmetry": "Eu (⊥ c)", "relative_intensity": 0, "raman_active": false, "kinetic_energy": "Ba 60%, Zr 32%"}, {"frequency_cm-1": 114, "symmetry": "Au (∥ c)", "relative_intensity": 2, "raman_active": false, "kinetic_energy": "Zr 65%, Ba 28%"}, {"frequency_cm-1": 117, "symmetry": "Ag", "relative_intensity": null, "raman_active": true, "kinetic_energy": "Ba 91%"}, {"frequency_cm-1": 125, "symmetry": "Eg", "relative_intensity": null, "raman_active": true, "kinetic_energy": "Zr 58%, Ba 38%"}, {"frequency_cm-1": 131, "symmetry": "Eg", "relative_intensity": null, "raman_active": true, "kinetic_energy": "Ba 48%, Zr 46%"}, {"frequency_cm-1": 157, "symmetry": "Eu (⊥ c)", "relative_intensity": 2, "raman_active": false, "kinetic_energy": "Zr 93%"}, {"frequency_cm-1": 167, "symmetry": "Ag", "relative_intensity": null, "raman_active": true, "kinetic_energy": "Zr 84%"}, {"frequency_cm-1": 168, "symmetry": "Au (∥ c)", "relative_intensity": 2, "raman_active": false, "kinetic_energy": "Zr 44%, Ba 38%, O 18%"}, {"frequency_cm-1": 185, "symmetry": "Eg", "relative_intensity": null, "raman_active": true, "kinetic_energy": "Zr 73%, O 18%"}, {"frequency_cm-1": 196, "symmetry": "Eu (⊥ c)", "relative_intensity": 0, "raman_active": false, "kinetic_energy": "Zr 57%, O 32%"}, {"frequency_cm-1": 212, "symmetry": "Eg", "relative_intensity": null, "raman_active": true, "kinetic_energy": "Zr 57%, O 39%"}, {"frequency_cm-1": 220, "symmetry": "Ag", "relative_intensity": null, "raman_active": true, "kinetic_energy": "O 83%, Zr 16%"}, {"frequency_cm-1": 223, "symmetry": "Au (∥ c)", "relative_intensity": 18, "raman_active": false, "kinetic_energy": "O 52%, Zr 41%"}, {"frequency_cm-1": 231, "symmetry": "Ag", "relative_intensity": null, "raman_active": true, "kinetic_energy": "Zr 54%, O 45%"}, {"frequency_cm-1": 236, "symmetry": "Eu (⊥ c)", "relative_intensity": 36, "raman_active": false, "kinetic_energy": "O 56%, Zr 40%"}, {"frequency_cm-1": 249, "symmetry": "Au (∥ c)", "relative_intensity": 7, "raman_active": false, "kinetic_energy": "Zr 57%, O 40%"}, {"frequency_cm-1": 270, "symmetry": "Ag", "relative_intensity": null, "raman_active": true, "kinetic_energy": "Zr 69%, O 28%"}, {"frequency_cm-1": 273, "symmetry": "Au (∥ c)", "relative_intensity": 0, "raman_active": false, "kinetic_energy": "Zr 59%, O 40%"}, {"frequency_cm-1": 273, "symmetry": "Eg", "relative_intensity": null, "raman_active": true, "kinetic_energy": "O 81%, Zr 18%"}, {"frequency_cm-1": 281, "symmetry": "Eu (⊥ c)", "relative_intensity": 21, "raman_active": false, "kinetic_energy": "O 60%, Zr 40%"}, {"frequency_cm-1": 294, "symmetry": "Eu (⊥ c)", "relative_intensity": 100, "raman_active": false, "kinetic_energy": "O 79%, Zr 20%"}, {"frequency_cm-1": 302, "symmetry": "Au (∥ c)", "relative_intensity": 0, "raman_active": false, "kinetic_energy": "O 93%"}, {"frequency_cm-1": 304, "symmetry": "Eg", "relative_intensity": null, "raman_active": true, "kinetic_energy": "O 82%, Zr 18%"}, {"frequency_cm-1": 305, "symmetry": "Ag", "relative_intensity": null, "raman_active": true, "kinetic_energy": "O 82%, Zr 18%"}, {"frequency_cm-1": 334, "symmetry": "Au (∥ c)", "relative_intensity": 76, "raman_active": false, "kinetic_energy": "O 64%, Zr 36%"}, {"frequency_cm-1": 335, "symmetry": "Eu (⊥ c)", "relative_intensity": 32, "raman_active": false, "kinetic_energy": "O 81%, Zr 19%"}, {"frequency_cm-1": 361, "symmetry": "Eg", "relative_intensity": null, "raman_active": true, "kinetic_energy": "O 95%"}, {"frequency_cm-1": 368, "symmetry": "Eu (⊥ c)", "relative_intensity": 4, "raman_active": false, "kinetic_energy": "O 63%, Zr 37%", "motion": "stretches Zr–O"}, {"frequency_cm-1": 381, "symmetry": "Ag", "relative_intensity": null, "raman_active": true, "kinetic_energy": "O 97%"}, {"frequency_cm-1": 381, "symmetry": "Eg", "relative_intensity": null, "raman_active": true, "kinetic_energy": "O 79%, Zr 21%", "motion": "stretches Zr–O"}, {"frequency_cm-1": 391, "symmetry": "Au (∥ c)", "relative_intensity": 18, "raman_active": false, "kinetic_energy": "O 86%"}, {"frequency_cm-1": 391, "symmetry": "Ag", "relative_intensity": null, "raman_active": true, "kinetic_energy": "O 74%, Zr 26%"}, {"frequency_cm-1": 426, "symmetry": "Eu (⊥ c)", "relative_intensity": 8, "raman_active": false, "kinetic_energy": "O 96%", "motion": "stretches Zr–O"}, {"frequency_cm-1": 437, "symmetry": "Au (∥ c)", "relative_intensity": 3, "raman_active": false, "kinetic_energy": "O 85%"}, {"frequency_cm-1": 444, "symmetry": "Au (∥ c)", "relative_intensity": 11, "raman_active": false, "kinetic_energy": "O 99%"}, {"frequency_cm-1": 446, "symmetry": "Eg", "relative_intensity": null, "raman_active": true, "kinetic_energy": "O 98%", "motion": "stretches Zr–O"}, {"frequency_cm-1": 467, "symmetry": "Ag", "relative_intensity": null, "raman_active": true, "kinetic_energy": "O 98%", "motion": "stretches Zr–O"}, {"frequency_cm-1": 497, "symmetry": "Au (∥ c)", "relative_intensity": 0, "raman_active": false, "kinetic_energy": "O 99%", "motion": "stretches Zr–O"}, {"frequency_cm-1": 498, "symmetry": "Eu (⊥ c)", "relative_intensity": 8, "raman_active": false, "kinetic_energy": "O 99%", "motion": "stretches Zr–O"}, {"frequency_cm-1": 501, "symmetry": "Ag", "relative_intensity": null, "raman_active": true, "kinetic_energy": "O 83%, Zr 17%"}, {"frequency_cm-1": 518, "symmetry": "Eg", "relative_intensity": null, "raman_active": true, "kinetic_energy": "O 99%", "motion": "stretches Zr–O"}, {"frequency_cm-1": 559, "symmetry": "Eu (⊥ c)", "relative_intensity": 15, "raman_active": false, "kinetic_energy": "O 99%", "motion": "stretches Zr–O"}, {"frequency_cm-1": 565, "symmetry": "Eg", "relative_intensity": null, "raman_active": true, "kinetic_energy": "O 99%", "motion": "stretches Zr–O"}, {"frequency_cm-1": 566, "symmetry": "Ag", "relative_intensity": null, "raman_active": true, "kinetic_energy": "O 99%", "motion": "stretches Zr–O"}, {"frequency_cm-1": 622, "symmetry": "Au (∥ c)", "relative_intensity": 3, "raman_active": false, "kinetic_energy": "O 93%", "motion": "stretches Zr–O"}, {"frequency_cm-1": 680, "symmetry": "Eu (⊥ c)", "relative_intensity": 1, "raman_active": false, "kinetic_energy": "O 99%", "motion": "stretches Zr–O"}, {"frequency_cm-1": 699, "symmetry": "Eg", "relative_intensity": null, "raman_active": true, "kinetic_energy": "O 100%", "motion": "stretches Zr–O"}, {"frequency_cm-1": 758, "symmetry": "Ag", "relative_intensity": null, "raman_active": true, "kinetic_energy": "O 95%", "motion": "stretches Zr–O"}]}, "ground_state": {"method": "r²SCAN", "program": "dft", "energy_above_hull_meV_per_atom": 34, "magnetic_order": "none"}, "notes_on_the_results": {"notes": ["The Born charges, as means over directions and each element's atoms, are 2.76 for Ba, 5.36 for Zr and −2.69 for O."]}, "run_times": {"this_property": ["r²SCAN DFPT Γ-point phonons, permittivity and Born charges with their ground state (25 atoms, 32 k-points, 32-point k-mesh for the density and further k-points of its own for the field's response): 55 s on 16 vCPUs (Intel Xeon)."]}}